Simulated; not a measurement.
{"title": "BH₂* + H* → BH* + H₂(g), at two bonded surface atoms (Si–BH₂ and Si–H) on otherwise H-covered Si(110)", "sort": "elimination from an adsorbed fragment", "process": "epitaxy on Si from the vapour, or its doping, pretreatment or contamination", "equation": "BH₂* + H* → BH* + H₂(g)", "surface": "H-covered Si(110): unreconstructed. Each dangling bond bears H, except at the reacting site. The site is two bonded surface atoms (Si and Si), of which the first bears BH₂ and the second H. In the equation, * marks a group on the surface.", "series": [{"series": "elimination from an adsorbed fragment, as the reaction changes (crystal: Si; face: (110); cover of the other sites: H; site: two bonded surface atoms)", "what_changes": "the reaction", "here": "BH₂* + H* → BH* + H₂(g), at two bonded surface atoms (Si–BH₂ and Si–H)"}, {"series": "elimination from an adsorbed fragment, as the face changes (reaction: BH₂* + H* → BH* + H₂(g); crystal: Si; cover of the other sites: H)", "what_changes": "the face", "here": "(110), at two bonded surface atoms (Si–BH₂ and Si–H)"}, {"series": "elimination from an adsorbed fragment, as the crystal changes (reaction: BH₂* + H* → BH* + H₂(g); face: (110); cover of the other sites: H; site: two bonded surface atoms)", "what_changes": "the crystal", "here": "Si, at two bonded surface atoms (Si–BH₂ and Si–H)"}, {"series": "elimination from an adsorbed fragment, as the site's atoms change (reaction: BH₂* + H* → BH* + H₂(g); crystal: Si; face: (110); cover of the other sites: H; site: two bonded surface atoms)", "what_changes": "the site's atoms", "here": "at two bonded surface atoms (Si–BH₂ and Si–H)"}], "method": {"slab": "The slab has 5 atomic layers, and was built at the bulk's r²SCAN+rVV10 lattice constants. Its lowest layer is held, as is the underside's ending of H. The top's reconstruction and cover were chosen, and weren't tested against others. For this record DFT relaxed all but the 24 held atoms of the slab's 86 (BSi₆₀H₂₅), in a periodic cell of 11.53 by 10.87 Å at 90° (1.25 nm²) that is 25 Å high. Any DFT that went into making the slab beforehand, as for its lattice constants, was done in our DFT code, another plane-wave PAW code.", "dft": "Plane-wave PAW DFT in VASP 6.6.1, with a cutoff of 500 eV, a 2×2 mesh of k-points shifted from Γ by 0.5 and 0.5 of a step, Gaussian smearing of 0.02 eV and a dipole correction. Each gas is one molecule in a box, at the same cutoff. The PAW datasets are VASP's B_GW, H_GW and Si, whose projectors are applied in real space on slabs. Structures were converged on r²SCAN+rVV10's own forces, to 0.03 eV/Å unless a doubt says otherwise, by our optimiser, in which a learned potential only chooses the next point. Each energy is then a single point from a fresh start, with its total moment held at a whole number. Where a closed shell on a slab had orbitals that polarise easily, or a narrow gap, a start with opposed moments was tried too, and a triplet if that won, if the gap was narrow or, in r²SCAN+rVV10, if one atom had filled and empty levels close together. A molecule with a small gap was tried at other total moments. Other methods began from r²SCAN+rVV10's moments, and on a slab kept an open shell's total. The lowest state is given, and that search can miss a lower one. The values in HSE06-D3(BJ), rev-vdW-DF2 and RPBE are such single points on r²SCAN+rVV10's structures, and not those methods' own minima or saddles. RPBE has no dispersion term, so can put a state that dispersion binds, as it does a large adsorbed molecule, far too high. Short launches in RPBE start each run, seed its spins, and print the charges of r²SCAN+rVV10's orbitals, which they then hold still. Their energies and forces, of which VASP can warn, aren't used.", "search": "Paths were searched with the potential PET-MAD (PET-MAD-S 1.6, learned from r²SCAN without spin), with D3(BJ) added. From 4 choices of reacting atoms it relaxed 283 poses with the bonds half made, tried to climb from 3 of them to saddles, and drove the bonds from 30 other starts, and found 9 paths, repeats included. The choices were of these sorts: the group's H leaves with the other site's H; the group's H leaves with the other site's H, and its B atom bonds to that site. 2 of the lowest paths were then tried in DFT. The record gives one that runs downhill from the gas if there is one, and otherwise the lowest, preferring those without side reactions. Each saddle has a negative curvature in DFT, and was followed down on both sides. A lower path, or another reaction altogether, may exist.", "clusters": "A value “on a cluster” is the slab's in HSE06-D3(BJ), plus the named method's less HSE06-D3(BJ)'s on H11BSi4, which is cut from each structure around the reacting atoms, with H on its 7 cut bonds. A gas is its own cluster. Those runs are PySCF's, all-electron and scalar-relativistic (X2C), with density fitting and no counterpoise correction. The functionals are in x2c-TZVPPall with added diffuse functions, and the VV10 and rVV10 terms are evaluated on densities that were converged without them. CCSD(T) is on restricted Hartree–Fock orbitals in x2c-TZVPPall, with a frozen core, and without the empty natural orbitals that MP2 and HSE06 hardly fill. MP2 adds those orbitals and the step to x2c-QZVPPall with diffuse functions, without extrapolating. Whatever the cluster leaves out, such as most of a molecule's binding by dispersion, stays the hybrid's. As a test of the cut, the change from r²SCAN+rVV10 to HSE06-D3(BJ) in the barrier differs by 0.02 eV between cluster and slab, or 1% of that value. In six other cases, ωB97M-V's values on a cluster lay a mean 0.07 eV (6%) from its values on the whole slab in our DFT code, mostly binding more, and 0.19 eV (25%) for one adsorption.", "zero_point_terms": "They are harmonic, from the vibrations of 9 atoms at and around the reacting bonds, with all the others held. Each is for r²SCAN+rVV10's own states, and needn't suit a method whose value is between others. DFT's are from central differences of 0.03 Å, which soften the turning of an X–H, so that a free H₂'s or HF's reads up to about 200i cm⁻¹. "}, "known_errors": ["This sort of step hasn't been checked against measurements. Where 17 of our saddles' energies from the gas were set against experiments, mostly for small molecules on silicon and metals, r²SCAN+rVV10 was off by 0.38 eV on average (70% of their mean size), and too low in 16. On the same structures the error was 0.30 eV (55%) in rev-vdW-DF2, 0.28 eV (51%) in RPBE. These checks, and any counts of repeated searches, are from calculations in our DFT code, another code. On our DFT code's structures for 81 cases, VASP's barriers and energies differed from that code's by a mean 0.016 eV in r²SCAN+rVV10 (1.4% of their mean size), by 0.009 eV or less in HSE06-D3(BJ) and RPBE (under 1%), and by 0.031 eV in rev-vdW-DF2 (3%). In the 38 quickest of 64 cases that were repeated whole, r²SCAN+rVV10's values differed by a median 0.013 eV (1%). But three of those searches ended with another path or site, and had values up to fourfold, or 1.5 eV, apart.", "In 94 random steps of this kind, a second search with two to four times the tries found a path more than 0.1 eV lower, or one with no barrier, in 6, where barriers averaged 1.0 eV. Six slower ones hadn't ended, and neither search can find a mechanism that wasn't among its routes.", "In our DFT code, a finer k-mesh moved barriers and reaction energies by under 0.01 eV on average (under 1%), and by 0.17 eV at most.", "Energies are electronic ones, extrapolated to no smearing, with no zero-point, thermal or entropy terms and no spin–orbit coupling. They hold for this slab and coverage, and the slab's size wasn't varied for this case."], "doubts": ["Some of these results are doubtful; see the notes after them."], "reacting_bonds": {"site_and_mechanism": "the group's H leaves with the other site's H, and its B atom bonds to that site", "bonds_to_form": ["H86–H83", "B84–Si2"], "bonds_to_break": ["B84–H86", "Si2–H83"]}, "outcome": "Two saddles were found on the path.", "values": [{"quantity": "barrier", "definition": "The energy of saddle 2 less that of the surface before the step. It's the path's largest rise from a minimum to a later saddle.", "eV": {"r²SCAN+rVV10": 1.97, "CCSD(T) on a cluster": 2.19, "HSE06-D3(BJ)": 2.04, "rev-vdW-DF2": 1.89, "RPBE": 1.86, "ωB97M-V on a cluster": 2.21}, "agreement": "The slab's 3 methods with dispersion span 0.15 eV, or 8% of r²SCAN+rVV10's value.", "zero_point_term_to_add_eV": {"r²SCAN+rVV10": -0.11}}, {"quantity": "reverse barrier", "definition": "The energy of saddle 2 less that of the path's end. It's the largest such rise on the way back from the path's end.", "eV": {"r²SCAN+rVV10": 0.11, "CCSD(T) on a cluster": 0.17, "HSE06-D3(BJ)": 0.06, "rev-vdW-DF2": 0.17, "RPBE": 0.24, "ωB97M-V on a cluster": 0.1}, "agreement": "The slab's 3 methods with dispersion span 0.11 eV, or 100% of r²SCAN+rVV10's value.", "zero_point_term_to_add_eV": {"r²SCAN+rVV10": 0.04}}, {"quantity": "reaction energy", "definition": "The energy of the products apart less that of the surface before the step. It's negative where the step releases energy. The surface after was relaxed from this path's end, and may not be in its lowest form.", "eV": {"r²SCAN+rVV10": 1.89, "CCSD(T) on a cluster": 2.07, "HSE06-D3(BJ)": 2.04, "rev-vdW-DF2": 1.76, "RPBE": 1.61, "ωB97M-V on a cluster": 2.15}, "agreement": "The slab's 3 methods with dispersion agree on the sign, and span 0.28 eV, or 15% of r²SCAN+rVV10's value. RPBE, without dispersion, has the same sign as r²SCAN+rVV10.", "zero_point_term_to_add_eV": {"r²SCAN+rVV10": -0.18}}, {"quantity": "reaction energy before anything leaves", "definition": "The energy of the path's end less that of the surface before the step.", "eV": {"r²SCAN+rVV10": 1.86, "CCSD(T) on a cluster": 2.02, "HSE06-D3(BJ)": 1.98, "rev-vdW-DF2": 1.71, "RPBE": 1.62, "ωB97M-V on a cluster": 2.11}, "agreement": "The slab's 3 methods with dispersion agree on the sign, and span 0.27 eV, or 15% of r²SCAN+rVV10's value. RPBE, without dispersion, has the same sign as r²SCAN+rVV10.", "zero_point_term_to_add_eV": {"r²SCAN+rVV10": -0.15}}, {"quantity": "desorption energy of what leaves", "definition": "The energy of the products apart less that of the path's end. It includes the surface's relaxation afterwards, and no barrier to it was searched for.", "eV": {"r²SCAN+rVV10": 0.03, "CCSD(T) on a cluster": 0.05, "HSE06-D3(BJ)": 0.06, "rev-vdW-DF2": 0.04, "RPBE": -0.01, "ωB97M-V on a cluster": 0.05}, "agreement": "The slab's 3 methods with dispersion agree on the sign, and span 0.03 eV.", "zero_point_term_to_add_eV": {"r²SCAN+rVV10": -0.03}}], "rate_constants": {"about": "log₁₀ of rates in s⁻¹ over one saddle at one site, by harmonic transition-state theory. Each takes its method's energies, and r²SCAN+rVV10's quantum vibrations of the atoms that the zero-point terms cover, with those under 50 cm⁻¹ raised to that. The spread is that of the methods with dispersion. It isn't the whole error, since tunnelling, other paths, anharmonic motion and the other atoms' entropy are left out. None is given where a barrier is too low for the theory, or from a molecule that the method binds by under 3kT. They haven't been checked against measurements, and aren't rates of growth or etching.", "tables": [{"of": "From the surface before the step over saddle 2.", "rates": [{"celsius": 400, "log10_per_second": {"r²SCAN+rVV10": -0.1, "CCSD(T) on a cluster": -1.7, "HSE06-D3(BJ)": -0.6, "rev-vdW-DF2": 0.6, "RPBE": 0.8, "ωB97M-V on a cluster": -1.8}, "spread_in_decades": 2.4}, {"celsius": 600, "log10_per_second": {"r²SCAN+rVV10": 3.3, "CCSD(T) on a cluster": 2.0, "HSE06-D3(BJ)": 2.9, "rev-vdW-DF2": 3.8, "RPBE": 4.0, "ωB97M-V on a cluster": 1.9}, "spread_in_decades": 1.9}, {"celsius": 800, "log10_per_second": {"r²SCAN+rVV10": 5.4, "CCSD(T) on a cluster": 4.4, "HSE06-D3(BJ)": 5.1, "rev-vdW-DF2": 5.8, "RPBE": 6.0, "ωB97M-V on a cluster": 4.3}, "spread_in_decades": 1.5}, {"celsius": 1000, "log10_per_second": {"r²SCAN+rVV10": 6.9, "CCSD(T) on a cluster": 6.0, "HSE06-D3(BJ)": 6.6, "rev-vdW-DF2": 7.2, "RPBE": 7.3, "ωB97M-V on a cluster": 6.0}, "spread_in_decades": 1.2}]}]}, "notes": ["HSE06-D3(BJ)'s exact exchange is on VASP's coarser grid (PRECFOCK = Fast). "], "states": {"about": "All of these are r²SCAN+rVV10's, unless a key names another method. An atom's number is its place in the cell, and a bonded neighbour is any atom within about 1.3 times the sum of the covalent radii, which at a saddle can be a mere contact. Energies count from the surface before the step, with any arriving gas far away. An imaginary wavenumber is from DFT's curvature along a direction that the optimiser's model gave, so its size is roughly a lower limit. Stiff vibrations are the harmonic ones above 1300 cm⁻¹, of the atoms around the reacting bonds alone. A slab's gap and edges are those of the whole thin slab at its k-points, surface states and underside included, so they aren't the material's own. Those points omit Γ, so they can overstate even the slab's gap, and serve only to compare states. Where a molecule has no bound empty level, its LUMO is a state of its box. The dipole is the whole cell's, and is positive where its positive end is on top. Bader's charges are left out where their basins were doubtful, and on a slab with covalent bonds between like atoms, where their signs can mislead. Hirshfeld's are on another scale, and are usually several times smaller. ", "in_order": [{"state": "the surface before the step", "is": "a minimum", "energy_eV": 0.0, "lengths_Å": {"H86–H83": 4.73, "B84–Si2": 3.54, "B84–H86": 1.19, "Si2–H83": 1.5}, "stiff_vibrations_per_cm": [2141, 2146, 2567, 2656], "bonded_neighbours_Å": {"Si2": "H83 1.50, Si4 2.34, Si14 2.34, Si5 2.35", "H83": "Si2 1.50", "B84": "H85 1.19, H86 1.19, Si5 2.00", "H86": "B84 1.19"}, "hirshfeld_charges_e": {"Si2": 0.06, "H83": -0.07, "B84": 0.07, "H86": -0.05}, "gap_eV": {"r²SCAN+rVV10": 1.84, "HSE06-D3(BJ)": 2.33}, "band_edges_from_the_vacuum_eV": {"r²SCAN+rVV10": {"highest_filled": -5.33, "lowest_empty": -3.48}, "HSE06-D3(BJ)": {"highest_filled": -5.55, "lowest_empty": -3.22}}, "dipole_e_Å": -0.02}, {"state": "the path's start", "is": "a minimum", "energy_eV": 0.02, "lengths_Å": {"H86–H83": 3.16, "B84–Si2": 3.0, "B84–H86": 1.2, "Si2–H83": 1.49}}, {"state": "saddle 1", "is": "a saddle", "energy_eV": 0.34, "lengths_Å": {"H86–H83": 2.06, "B84–Si2": 2.36, "B84–H86": 1.2, "Si2–H83": 1.56}, "angles_deg": {"B84–H86–H83": 57, "Si2–H83–H86": 119, "H86–B84–Si2": 119, "H83–Si2–B84": 47}, "imaginary_wavenumber_per_cm": 313, "stiff_vibrations_per_cm": [1883, 2167, 2549, 2654], "bonded_neighbours_Å": {"Si2": "H83 1.56, Si4 2.34, Si14 2.34, Si5 2.34, B84 2.36", "H83": "Si2 1.56", "B84": "H85 1.19, H86 1.20, Si5 2.01, Si2 2.36", "H86": "B84 1.20"}, "hirshfeld_charges_e": {"Si2": 0.08, "H83": -0.02, "B84": -0.04, "H86": -0.05}, "gap_eV": {"r²SCAN+rVV10": 1.97, "HSE06-D3(BJ)": 2.4}, "dipole_e_Å": -0.1}, {"state": "intermediate 1", "is": "a minimum", "energy_eV": 0.32, "lengths_Å": {"H86–H83": 1.93, "B84–Si2": 2.26, "B84–H86": 1.2, "Si2–H83": 1.61}, "other_bonds_since_the_reactants": "H83–B84 formed"}, {"state": "saddle 2", "is": "a saddle", "energy_eV": 1.97, "lengths_Å": {"H86–H83": 0.76, "B84–Si2": 2.0, "B84–H86": 1.96, "Si2–H83": 3.2}, "angles_deg": {"B84–H86–H83": 75, "Si2–H83–H86": 108, "H86–B84–Si2": 125, "H83–Si2–B84": 34}, "imaginary_wavenumber_per_cm": 392, "stiff_vibrations_per_cm": [2153, 2661, 4084], "bonded_neighbours_Å": {"Si2": "B84 2.00, Si14 2.33, Si4 2.35, Si5 2.39", "H83": "H86 0.76", "B84": "H85 1.19, Si5 1.96, Si2 2.00", "H86": "H83 0.76"}, "hirshfeld_charges_e": {"Si2": 0.0, "H83": 0.02, "B84": -0.03, "H86": 0.04}, "gap_eV": {"r²SCAN+rVV10": 1.74, "HSE06-D3(BJ)": 2.16}, "dipole_e_Å": 0.13}, {"state": "the path's end", "is": "a minimum", "energy_eV": 1.86, "lengths_Å": {"H86–H83": 0.74, "B84–Si2": 1.97, "B84–H86": 3.79, "Si2–H83": 3.82}, "stiff_vibrations_per_cm": [2159, 2688, 4351], "bonded_neighbours_Å": {"Si2": "B84 1.97, Si14 2.34, Si4 2.37, Si5 2.48", "H83": "H86 0.74", "B84": "H85 1.18, Si5 1.92, Si2 1.97", "H86": "H83 0.74"}, "hirshfeld_charges_e": {"Si2": 0.01, "H83": -0.01, "B84": -0.03, "H86": 0.0}, "gap_eV": {"r²SCAN+rVV10": 1.54, "HSE06-D3(BJ)": 1.97}, "dipole_e_Å": -0.05}, {"state": "the surface after the step", "is": "a minimum", "lengths_Å": {"B84–Si2": 1.97}, "stiff_vibrations_per_cm": [2158, 2688], "bonded_neighbours_Å": {"Si2": "B84 1.97, Si14 2.34, Si4 2.37, Si5 2.49", "B84": "H85 1.18, Si5 1.92, Si2 1.97"}, "hirshfeld_charges_e": {"Si2": 0.01, "B84": -0.04}, "gap_eV": {"r²SCAN+rVV10": 1.55, "HSE06-D3(BJ)": 1.97}, "band_edges_from_the_vacuum_eV": {"r²SCAN+rVV10": {"highest_filled": -5.14, "lowest_empty": -3.59}, "HSE06-D3(BJ)": {"highest_filled": -5.36, "lowest_empty": -3.38}}, "dipole_e_Å": -0.05}, {"state": "the leaving gas", "is": "a molecule of H₂", "lengths_Å": {"H86–H83": 0.74}, "stiff_vibrations_per_cm": [4375], "bonded_neighbours_Å": {"H83": "H86 0.74", "H86": "H83 0.74"}, "hirshfeld_charges_e": {"H83": 0.0, "H86": 0.0}, "homo_lumo_gap_eV": {"r²SCAN+rVV10": 10.86, "HSE06-D3(BJ)": 11.46}}]}, "structures": {"about": "Positions in Å of the reacting groups and the atoms that hold them, with the vacuum along +z. The slab is periodic in its plane, so two bonded atoms may be printed a cell apart. The minima and saddles are r²SCAN+rVV10's.", "the path's start": "Si2 3.85 1.37 14.87; Si4 1.93 2.71 14.87; Si5 5.82 2.71 14.89; Si14 3.85 0.00 12.96; H83 3.84 0.48 16.08; B84 5.30 3.24 16.71; H85 4.52 4.10 16.96; H86 5.69 2.54 17.60", "saddle 1": "Si2 3.86 1.49 14.73; Si4 1.90 2.76 14.80; Si5 5.84 2.74 14.89; Si14 3.85 -0.07 12.98; H83 3.98 1.00 16.20; B84 4.94 2.36 16.64; H85 4.05 3.01 17.10; H86 5.59 1.63 17.33", "saddle 2": "Si2 3.79 1.32 14.89; Si4 1.90 2.72 14.83; Si5 5.75 2.68 14.76; Si14 3.86 -0.05 13.00; H83 5.90 1.24 17.30; B84 4.67 2.35 16.36; H85 4.08 2.90 17.24; H86 5.57 1.55 17.91", "the path's end": "Si2 3.74 1.25 14.96; Si4 1.87 2.70 14.87; Si5 5.75 2.69 14.74; Si14 3.87 -0.02 12.99; H83 5.46 -0.03 18.13; B84 4.58 2.49 16.25; H85 4.06 2.97 17.19; H86 6.03 -0.11 18.60"}, "notes_on_the_results": {"doubts": ["DFT gives saddle 2 a second imaginary vibration, of 217i cm⁻¹, so it may be no true transition state."]}, "run_times": ["relaxations with the learned potential PET-MAD and D3(BJ) (86 atoms): 53 s on 8 vCPUs (AMD EPYC).", "search for the step's paths with the learned potential PET-MAD and D3(BJ), 2 runs (86 atoms): 1,988 to 4,946 s each on 16 vCPUs (AMD EPYC).", "search for the lowest product with the learned potential PET-MAD and D3(BJ) (86 atoms): 297 s on 16 vCPUs (AMD EPYC).", "single points of a molecule or a capped cluster in HSE06-D3(BJ), ωB97M-V, r²SCAN+rVV10, in a triple-zeta basis, in PySCF, 6 runs (2 to 16 atoms): 3 to 101 s each on 8 vCPUs (AMD EPYC).", "CCSD(T) of a molecule or a capped cluster in a triple-zeta basis, with MP2 in a quadruple-zeta one, in PySCF, 6 runs (2 to 16 atoms): 5 to 119 s each on 8 vCPUs (AMD EPYC)."]}